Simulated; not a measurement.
{"material": "amorphous Si₈₆Ti₁₄ oxide", "nominal_atomic_percent": {"O": 66.67, "Si": 28.67, "Ti": 4.67}, "how_its_cells_were_made": "The learned potential PET-MAD-S 1.6 cooled 6 melts of about 100 atoms (starting temperature 4100 to 4500 K) at 90 to 99 K/ps, with its pressure corrected to DFT's, to 45% of their starting temperature, and then to 300 K in a few ps. VASP, in r²SCAN+rVV10 without spin, then relaxed each glass's atoms and volume at 0 K. Springs kept the hot anions from pairing. So fast a quench leaves more disorder than a real glass has, and the composition may really crystallise or unmix.", "cell": "Number 6 of 6. One cell's values scatter about the glass's.", "atoms_in_the_cell": {"O": 66, "Si": 28, "Ti": 5}, "structure": {"method": "A learned potential's quench, last relaxed in r²SCAN+rVV10 by our DFT code.", "cubic_cell_side_angstrom": 11.348, "positions_angstrom": {"O": [[10.24, 0.82, 1.69], [3.95, 3.08, 2.94], [1.28, 4.59, 10.03], [2.1, 4.21, 7.38], [6.21, 4.13, 8.59], [1.75, 7.25, 3.37], [6.97, 11.01, 8.13], [6.98, 10.45, 4.44], [6.45, 7.51, 2.14], [1.36, 2.45, 5.55], [10.93, 5.78, 3.89], [5.66, 5.01, 1.98], [1.12, 1.88, 8.5], [6.39, 1.6, 5.75], [0.19, 6.61, 6.3], [1.82, 10.91, 9.12], [8.73, 10.02, 6.35], [9.05, 6.12, 5.75], [5.43, 9.83, 2.38], [2.62, 7.53, 5.87], [8.12, 7.08, 10.07], [1.89, 6.53, 8.29], [9.08, 9.93, 9.13], [4.08, 0.09, 5.77], [1.46, 11.25, 5.89], [5.36, 0.85, 3.33], [10.7, 3.05, 0.3], [10.68, 4.14, 6.0], [11.24, 9.44, 10.43], [2.77, 0.77, 3.57], [10.3, 1.59, 6.69], [4.09, 7.96, 1.13], [7.45, 1.99, 9.18], [3.73, 10.5, 11.21], [4.32, 7.78, 3.76], [7.78, 5.8, 3.5], [3.27, 1.53, 10.06], [4.07, 1.31, 1.15], [4.05, 2.73, 5.89], [5.99, 8.8, 10.31], [6.49, 6.8, 5.54], [3.75, 4.9, 9.32], [9.44, 10.41, 3.54], [2.81, 8.33, 9.91], [5.7, 0.62, 10.39], [7.32, 8.44, 7.99], [6.49, 3.2, 3.59], [9.24, 9.99, 0.68], [8.41, 8.24, 4.41], [5.06, 1.34, 7.94], [1.0, 1.13, 11.19], [6.69, 4.24, 5.93], [1.98, 4.82, 4.29], [2.64, 9.63, 4.27], [8.35, 4.4, 10.02], [4.74, 5.06, 4.42], [10.0, 0.58, 10.47], [5.71, 6.62, 9.11], [0.95, 8.76, 7.6], [7.96, 5.66, 0.91], [4.66, 5.54, 6.98], [1.0, 5.2, 1.74], [8.72, 3.57, 7.6], [8.64, 2.74, 5.07], [7.59, 0.1, 2.08], [10.27, 5.84, 11.07]], "Si": [[6.29, 0.9, 8.9], [4.22, 0.67, 11.04], [3.99, 1.46, 2.74], [2.22, 5.02, 8.78], [7.94, 6.77, 4.79], [10.56, 5.65, 5.47], [6.97, 5.98, 2.11], [8.67, 5.76, 10.82], [2.81, 8.03, 4.32], [5.05, 8.26, 2.39], [1.11, 5.74, 3.28], [5.18, 4.07, 3.2], [7.04, 2.91, 5.07], [10.8, 1.43, 0.27], [9.85, 10.29, 10.52], [2.73, 11.12, 4.88], [1.44, 7.35, 6.97], [6.82, 7.76, 9.38], [8.07, 9.88, 7.86], [9.15, 10.98, 2.01], [5.09, 5.27, 8.53], [7.7, 3.54, 8.84], [5.64, 5.44, 5.71], [1.76, 1.07, 9.74], [4.88, 1.4, 6.33], [9.58, 3.0, 6.36], [8.45, 9.82, 4.73], [6.36, 10.98, 3.04]], "Ti": [[0.74, 1.31, 6.78], [4.23, 8.82, 10.89], [2.54, 3.76, 5.69], [0.21, 4.66, 0.16], [1.33, 9.22, 9.32]]}}, "density": {"method": "The volume that VASP's r²SCAN+rVV10 gave after the learned potential's quench.", "known_error": "It was 4% from the measured density (root mean square) in 45 oxide glasses and dense films.", "g_per_cm3": 2.37}, "thermal_conductivity": {"method": "Calculated by the harmonic theory of Allen and Feldman, in r²SCAN+rVV10 without spin, by our plane-wave PAW DFT code. That relaxed the cell's atoms again at its volume, to 0.003 eV/Å, and found its force constants by perturbation theory, at 500 eV and Γ. They were interpolated to 4×4×4 wavevectors, with the long-ranged forces of the Born charges. A mode's diffusivity sums its couplings to the others by the heat flux, and we gave that sum's delta function a Gaussian's standard deviation of 1.5 meV, which is four spacings of the lower half of the modes. The modes have Bose–Einstein statistics, and the structure is frozen at every temperature. Anharmonicity, the long free paths of sound waves, any electrons' heat and a film's interfaces are left out.", "known_error": "It usually reads low, and it failed its check on films. For about 55 bulk oxide glasses at room temperature, it gave a median 0.8 of the measured value, and 0.65 to 1.1 for eight in ten. About a quarter of those were measured as diffusivities, which we multiplied by our own heat capacities. For 19 oxide and nitride films the median was 0.8 too, but that range was 0.5 to 1.6, and it predicted the changes between one laboratory's films no better than assuming none. In–Zn and In–Ga–Zn oxides read 0.45 to 0.75, and no oxide of Hf or Zr could be checked. Other temperatures are nearly unchecked, and the cold values can be much lower still, as Si₃N₄'s was at 100 K.", "at_300_k_w_per_m_k": 0.931, "along_x_y_and_z_at_300_k_w_per_m_k": [0.89, 0.876, 1.03], "by_temperature_w_per_m_k": {"100 K": 0.485, "150 K": 0.66, "200 K": 0.78, "250 K": 0.866, "300 K": 0.931, "400 K": 1.02, "500 K": 1.08, "600 K": 1.12}}, "dielectric_response": {"method": "Perturbation theory in r²SCAN+rVV10 by our DFT code, on a shifted 2×2×2 mesh, with the ions' part from the harmonic modes at Γ. One soft mode can dominate that part in a cell.", "known_error": "These weren't themselves checked against measurements. In 356 oxide cells both constants were a median 2% above those of a method in VASP, whose static constant erred by about 25% against measured oxides. That one was 1.6 to 1.8 times too high for five of nine films with much La or Zr, and only 0.4 to 0.6 of the four highest measured constants, those of Nb₂O₅, SrTa₂O₆, LaLuO₃ and a bismuth borate.", "electronic_dielectric_constant": 2.4, "static_dielectric_constant": 4.7, "mean_born_charges_e": {"O": -1.72, "Si": 3.36, "Ti": 3.82}}, "run_times": ["r²SCAN+rVV10 relaxation, perturbation theory with a field and Allen–Feldman sums in our DFT code (99 atoms): 546 s on 16 vCPUs (AMD EPYC)."]}